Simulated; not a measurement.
{"film": "amorphous In–Ga–Zn oxide (In:Ga:Zn = 3:2:1)", "defect": "one added H", "method": "Plane-wave PAW DFT in VASP 6.6.1, with the potentials In_d, Ga_d_GW, Zn, O and H, at 450 eV, in a periodic amorphous cell of about 72 metal atoms, made self-consistent at the one k-point (¼, ¼, ¼). Each run begins with a rough one in PBEsol, which in a charged cell gives a BRMIX warning, as it starts from neutral atoms. Every run is a single point at a structure that r²SCAN relaxed in our DFT code, in a cell that a learned potential had quenched. A defect's structure is a minimum from a search about one site. It needn't be the lowest there, nor its charge the stable one. The cell has one defect for about 100 O, and a uniform background cancels any charge. Its O are matched to the perfect film's by the least movement, which also names any vacant site, and a distance from the defect is from the nearest of that site and its H. r²SCAN and LAK are meta-GGAs, and HSE06 is a screened hybrid. A quadrupole coupling, as NMR sees it, is C_Q = eQV_zz/h, where V_zz is the largest principal value in size of the electric field gradient at the nucleus, with the atoms at rest and no spin. η is that tensor's asymmetry, from 0 to 1, and near 1 the sign of C_Q means little. Q is 2.85783 for ²H, −25.58 for ¹⁷O, 772 for ¹¹⁵In, 107 for ⁷¹Ga and 122 for ⁶⁷Zn, in mb (Pyykkö, Mol. Phys. 116, 1328, 2018), the last good to 8%. The cores are frozen, so their polarisation is left out. The atoms described are any H, any hydroxyl's O, the nearest metal to any H on metal and, where electrons are trapped, the nearby metal or pair of metals whose spheres gain most s electrons in r²SCAN. Beside an H, those must also match the metals that hold the electrons in our DFT code. If that leaves no O or no metal, the most changed one is added, which is that within 4 Å whose 1s level the defect moves most, up or down. In, Ga and Zn count as bonded to O within 2.65, 2.35 and 2.5 Å, and to H within 2.45, 2.2 and 2.25, and H to O within 1.3.", "film's_making": "The film is modelled by 8 cubic, periodic and stoichiometric cells of 174 atoms, with no surface and no hydrogen of their own. A learned potential cooled each from a melt, at 10 K/ps from 1,900 to 700 K, at no pressure. r²SCAN relaxed the cells to zero pressure, though a cube keeps a shear stress of about 1 GPa, and aged them: it put a vacancy (neutral, and +2) or a proton at each O, or a hydride beside each metal atom, relaxed, undid that and relaxed again, and kept any form that was over 0.04 eV lower with no O–O or metal–metal bond. A wider search can still find lower ones. A sputtered or ALD film isn't made so, and its structure may differ.", "known_errors": "Against PySCF's r²SCAN with all electrons in 11 small molecules, the gradients at In, Ga and Zn were on average 10 to 12% too small with the usual potentials, and 2 to 4% with semicore ones, which free the next s and p shells. With either they were about 4% too small at O, and 3% too large at H. In four cells of amorphous InGaZnO₄, semicore potentials raised In's by 10%, Ga's by 9% and Zn's by 4%. No value here is corrected for that. In five defects' cells with the usual potentials, a cutoff of 600 eV or four k-points moved an element's in r²SCAN by under 1% on average. No larger cell was tried, and no second code has repeated a film.", "lab_check": "Against seven measured couplings of Zn, Ga and O in crystalline oxides and hydroxides, r²SCAN's median miss was 20%, which misses our bar of 15%, LAK's 20% and HSE06's 18%. r²SCAN's were 20 to 26% too small at three Ga, 43% at the one Zn, and up to 17% too large at three O. With semicore potentials, which we tried afterwards, its median miss was 18%. We found none at In or H, or in a film.", "series": "Quadrupole couplings: added H atoms in amorphous In–Ga–Zn oxide (In:Ga:Zn = 3:2:1)", "cell": {"name": "cell 6, site 150", "atoms_with_no_defect": "In36 Ga24 Zn12 O102", "side_Å": 13.09, "film's_density_g/cm³": 6.15}, "charge": "−1", "hydrogen_is": "H on metal", "atoms_within_4_Å_of_the_defect_or_described_below,_by_their_numbers_in_this_cell,_xyz_in_Å": "H 174: 0.00 0.00 0.00; In 34: 1.66 -0.37 0.73; In 7: -0.28 1.66 -0.87; Zn 64: -0.90 -2.08 0.35; O 93: 1.01 -2.18 -0.37; O 86: -0.17 -1.24 2.11; O 91: 1.56 1.93 0.38; O 94: -1.76 1.77 0.69; O 88: 0.84 0.49 -2.43; In 5: -1.71 0.23 2.05; O 150: -2.45 -0.99 0.47; O 128: -1.94 0.68 -2.01; Ga 59: -3.19 -0.09 -0.92; Ga 49: 0.95 -2.36 -2.21; O 98: 2.34 -0.51 2.71; O 72: 3.74 0.00 0.54; In 29: -0.88 0.20 -3.68; O 137: -0.50 -1.94 -3.33; O 103: -0.75 1.17 3.69; O 81: -0.58 3.55 -1.69", "about_this_form": ["This form came from a search for H on metal, which usually isn't the lowest at this charge: in r²SCAN a hydroxyl beside a metal–metal bond is often lower."], "nuclei": [{"nucleus": "²H of atom 174", "is": "an H on metal", "neighbours_(and_how_many_O_each_metal_has)": "In at 1.85 Å (5 O), In at 1.89 Å (5 O); nearest O at 2.43 and 2.45 Å", "C_Q_MHz": {"r²SCAN": 0.048, "LAK": 0.05, "HSE06": 0.049}, "η": {"r²SCAN": 0.67, "LAK": 0.67, "HSE06": 0.67}}, {"nucleus": "¹⁷O of atom 86", "is": "the most changed O within 4 Å", "neighbours_(and_how_many_O_each_metal_has)": "Zn at 2.02 Å (4 O), Zn at 2.08 Å (4 O), In at 2.13 Å (5 O), In at 2.44 Å (6 O), In at 2.45 Å (5 O)", "from_the_defect_Å": 2.45, "in_the_perfect_film": "Zn at 2.06 Å (4 O), Zn at 2.12 Å (4 O), In at 2.13 Å (5 O), In at 2.28 Å (5 O), In at 2.51 Å (6 O)", "moved_from_there_Å": 0.15, "in_the_perfect_film_in_r²SCAN": {"C_Q_MHz": -1.28, "η": 0.93}, "C_Q_MHz": {"r²SCAN": -1.27, "LAK": -1.23, "HSE06": -1.29}, "η": {"r²SCAN": 0.39, "LAK": 0.36, "HSE06": 0.43}}, {"nucleus": "¹¹⁵In of atom 34", "is": "the nearest metal to an H on metal", "neighbours": "O at 2.09, 2.12, 2.21, 2.33 and 2.45 Å; H at 1.85 Å; nearest metal Zn at 3.10 Å", "from_the_defect_Å": 1.85, "in_the_perfect_film": "O at 2.07, 2.07, 2.12, 2.15 and 2.28 Å; nearest metal Zn at 3.17 Å", "moved_from_there_Å": 0.2, "in_the_perfect_film_in_r²SCAN": {"C_Q_MHz": -213, "η": 0.7}, "C_Q_MHz": {"r²SCAN": -299, "LAK": -298, "HSE06": -314}, "η": {"r²SCAN": 0.25, "LAK": 0.24, "HSE06": 0.25}}], "other_atoms_within_4_Å": {"columns": "the atom (and its neighbours), its distance from the defect in Å, C_Q in MHz in the perfect film in r²SCAN, the same here in r²SCAN, LAK and HSE06, and η here in r²SCAN", "rows": ["In 7 (5 O and 1 H, was 5 O) 1.89 -90 -162 -164 -168 0.15", "Zn 64 (4 O) 2.29 29.8 -25.1 -25.3 -26.2 0.97", "O 93 (In2GaZn, was InGaZn) 2.43 3.79 -2.42 -2.33 -2.54 0.86", "O 91 (In2GaZn, was In2Ga) 2.51 5.45 -1.56 -1.45 -1.72 0.13", "O 94 (In3) 2.59 5.51 5.57 5.16 5.81 0.20", "O 88 (In2Ga) 2.62 4.69 4.28 4.02 4.50 0.88", "In 5 (5 O) 2.68 196 211 209 220 0.45", "O 150 (InGaZn) 2.68 4.57 5.06 4.86 5.10 0.49", "O 128 (In2Ga) 2.87 5.03 4.84 4.52 5.06 0.66", "Ga 59 (4 O) 3.32 15.1 16.3 16.3 16.8 0.91", "Ga 49 (4 O) 3.37 -12.5 19.9 20.0 20.5 0.49", "O 98 (In4) 3.61 -1.05 0.98 0.81 1.12 0.76", "O 72 (In2Ga) 3.78 5.60 5.88 5.50 6.12 0.24", "In 29 (5 O) 3.79 -280 -248 -246 -263 0.52", "O 137 (InGa2) 3.89 5.04 4.88 4.49 5.13 0.17", "O 103 (In4) 3.95 1.38 1.24 1.11 1.32 0.69", "O 81 (In2Ga) 3.97 5.58 5.97 5.55 6.26 0.34"]}, "run_times": ["r²SCAN ground state, with core levels and field gradients, in VASP, 2 runs (174 to 175 atoms): 463 to 574 s each on 16 vCPUs (Intel Xeon).", "LAK ground state, with core levels and field gradients, in VASP (175 atoms): 1,076 s on 16 vCPUs (AMD EPYC).", "HSE06 ground state, with core levels and field gradients, in VASP (175 atoms): 2,898 s on 16 vCPUs (AMD EPYC)."]}